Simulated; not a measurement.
{"fragment": "CH3C(N)(O)N", "formula": "C2H3N2O", "face": "Cu(111)", "about": "Part of a network of reactions for the thermal atomic layer deposition of Cu on itself. The slab was cut from the crystal at rev-vdW-DF2's lattice (a = 3.608 Å), and is 6.2 Å thick, with its lowest 50% of atoms held. In rev-vdW-DF2's tests of this slab with Cl, CO and an adatom, a finer k-mesh than the energies' moved an energy of adsorption by up to 0.02 eV (1.4%), a wider cell (where the site was the same) by 0.03 eV (2.2%), and more held layers by 0.04 eV (3.0%), where the percentages are of those energies' mean size.", "method": "Plane-wave PAW DFT. rev-vdW-DF2 made the structures and vibrations, from starts that learned potentials proposed, and r²SCAN+rVV10, optB88-vdW and RPBE are single points on those structures. optB88-vdW is close kin to rev-vdW-DF2, so their agreement shows little, and RPBE has no dispersion, so it binds large fragments too weakly. A star marks what is adsorbed. Each fragment is alone in its cell on a clean face, where a film that grows is crowded and rough. Energies are electronic, with no zero-point energy unless they say so. The slab is Cu64, with its lowest 32 atoms held, in a cell of 0.90 nm² by 22.5 Å, with a dipole correction. Its k-mesh is 2×2 shifted for structures and 4×4 shifted for energies, which are extrapolated from a Gaussian smearing of 0.2 eV. Each energy had a search for lower electronic states. rev-vdW-DF2's also tested for a magnet, and the other methods have spin only where it found one. Free molecules and solids were relaxed in rev-vdW-DF2 too, in cells and meshes of their own, and each method has one cutoff for them and the slab. Atoms count as bonded within 1.22 times the sum of their covalent radii plus 0.1 Å, and hollows of different stacking aren't told apart. Wavenumbers are with the slab held still, so by the reduced mass the stretch of a bond to one of its atoms is too low, by up to about half where that atom is much the lighter.", "search": "The learned potential PET-MAD relaxed 112 starts, which were made by docking it at random sites. It then tried 96 changes to the lowest. Another learned potential relaxed 144 more starts. DFT relaxed 4 of the proposed structures.", "known_errors": ["Against 9 binding energies of H, O and small molecules on Ru, Rh and Ir, derived from measurements, the mean absolute error was 0.33 eV (29% of the mean size) in rev-vdW-DF2, 0.49 (43%) in r²SCAN+rVV10, 0.33 (29%) in optB88-vdW and 0.29 (25%) in RPBE. In rev-vdW-DF2, all of them were too strong. RPBE's error is mostly that of NH₃ and two alkanes, which it binds too weakly or not at all. In rev-vdW-DF2, 7 differences between them of over 0.2 eV (0.61 on average) were 25% off, and 100% had the right sign. So rev-vdW-DF2 missed our pass mark (0.2 eV and 25%, with differences under 50% off and 85% right in sign). Trends between faces are barely tested. No measured case had a halogen, a precursor or a large ligand, or was on Mo or a compound.", "A random 75 early fragments were searched again, about three times as hard and from another seed. In rev-vdW-DF2 that found a state over 0.1 eV lower (3% of a mean formation energy) in 6 of them, by at most 0.8 eV. The larger ones among them had had about 50 to 65 starts on PET-MAD, where later ones have 112."], "first_starts_that_became_something_else_on_PET-MAD": {"CH3C(O)NN*": 36, "cyclo[C(CH3)(O)NN]*": 28, "cyclo[C(CH3)(N)NO]*": 6, "CH2CO* + N2* + H*": 1, "others": 2}, "formation_energy_eV": {"reaction": "2 CH4(g) + 2 NH3(g) + H2O(g) → CH3C(N)(O)N* + 6.5 H2(g)", "rev-vdW-DF2": 6.01, "r²SCAN+rVV10": 6.15, "optB88-vdW": 5.87, "RPBE": 7.85, "range": "1.98 eV, 31% of their mean size (0.28 eV without RPBE)", "signs": "agree"}, "in_rev-vdW-DF2": {"bonded": "C to 1 Cu; N to 3 Cu (×2); O to 2 Cu", "bonds_to_the_slab_Å": {"C5–Cu(s)": [2.23], "N6–Cu(s)": [1.89, 1.94, 2.01], "N7–Cu(s)": [1.9, 1.93, 2.02], "O8–Cu(s)": [2.06, 2.06]}, "own_bonds_Å": {"C1–H2": 1.1, "C1–H3": 1.1, "C1–H4": 1.1, "C1–C5": 1.52, "C5–N6": 1.5, "C5–N7": 1.5, "C5–O8": 1.44}, "bader_charge_e": -1.87, "bader_charges_e": {"C1": 0.05, "H2": 0.02, "H3": 0.02, "H4": 0.02, "C5": 0.97, "N6": -0.97, "N7": -0.97, "O8": -1.01}, "work_function_eV": {"clean": 5.02, "with_it": 5.03}, "d_band_centre_of_the_bonded_atoms_when_clean_eV": -2.44, "largest_move_of_a_slab_atom_Å": 0.38, "wavenumbers_cm-1": "151 162 206 228 236 314 337 444 460 528 593 610 699 722 790 1027 1032 1109 1337 1418 1425 2961 3036 3045", "poses_and_their_eV_above_it_on_the_structures_mesh": [["C to 1 Cu; N to 3 Cu (×2); O to 2 Cu", 0.0], ["N to 3 Cu (×2); O to 1 Cu", 0.14], ["N to 3 Cu (×2); O to 2 Cu", 0.18], ["N to 3 Cu (×2); O to 2 Cu", 0.3]], "structure_Å": "C1 0.00 0.00 3.35; H2 0.90 0.45 3.78; H3 -0.01 -1.08 3.56; H4 -0.89 0.47 3.78; C5 0.00 0.23 1.85; N6 -1.17 -0.40 1.16; N7 1.16 -0.42 1.15; O8 0.00 1.64 1.57; Cu(s) -0.01 0.16 -0.39; Cu(s) -1.31 -2.08 0.21; Cu(s) -2.63 0.23 0.12; Cu(s) 1.27 -2.09 0.19; Cu(s) 2.60 0.23 0.11; Cu(s) -1.31 2.41 0.17; Cu(s) 1.29 2.42 0.16"}, "run_times": ["a search for a fragment's poses with the learned potential PET-MAD (72 atoms): 544 s on 16 vCPUs (AMD EPYC).", "relaxations with a learned potential, and not DFT (72 atoms): 20 s on one shared H100.", "rev-vdW-DF2 relaxation of a slab, 5 runs (64 to 72 atoms): 33 to 156 s each on 16 vCPUs (AMD EPYC, Intel Xeon).", "rev-vdW-DF2 single point on a slab, with a search for lower electronic states, 3 runs (64 to 72 atoms): 61 to 417 s each on 16 vCPUs (AMD EPYC, Intel Xeon).", "r²SCAN+rVV10 single point on a slab, with a search for lower electronic states, 2 runs (64 to 72 atoms): 156 to 267 s each on 16 vCPUs (AMD EPYC).", "optB88-vdW single point on a slab, with a search for lower electronic states, 2 runs (64 to 72 atoms): 51 to 401 s each on 16 vCPUs (AMD EPYC, Intel Xeon).", "RPBE single point on a slab, with a search for lower electronic states, 2 runs (64 to 72 atoms): 42 to 557 s each on 16 vCPUs (AMD EPYC, Intel Xeon).", "rev-vdW-DF2 force constants of an adsorbate by finite differences in the DFT code, 2 runs (72 atoms): 640 to 742 s each on 16 vCPUs (Intel Xeon)."]}